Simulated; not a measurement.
{"formula": "Ag3Mg2F7", "space_group": "I4/mmm", "property": "Bader charges", "method": {"name": "r²SCAN, with Bader's analysis of the density", "program": "our DFT code", "known_error": "In our tests on over 100 crystals, our DFT code's and VASP's mean charges of an element differed by 0.01 e in the median, and by about 0.3 e at most, in perchlorates, where our DFT code's match a calculation with all the electrons."}, "notes": ["A Bader charge is not an oxidation state: in a salt it's usually smaller, and in an alloy it also counts how the atoms share the space.", "Our own script averages the atoms' charges, and gives any maximum of the density on a bond between two like atoms of a non-metal or metalloid to those atoms.", "The remaining notes are on the crystal's structure and ground state.", "r²SCAN puts Cu's and Ag's filled d levels too high, so such a compound's gap is typically 1 to 2 eV too narrow, and can close."], "structure": {"cell": {"a": 3.895, "c": 20.02}, "sites": [["Ag", "2a", 0, 0, 0], ["Ag", "4e", 0, 0, 0.189], ["Mg", "4e", 0, 0, 0.4015], ["F", "2b", 0, 0, 0.5], ["F", "4e", 0, 0, 0.3032], ["F", "8g", 0, 0.5, 0.097]], "relaxed_in": "r²SCAN", "starting_structure": "a calculated one from the Alexandria database"}, "values": {"mean_charges_e": {"Ag": 0.79, "Mg": 1.79, "F": -0.85}, "mean_basin_volumes_Å3": {"Ag": 18.6, "Mg": 4.2, "F": 12.5}}, "ground_state": {"method": "r²SCAN", "program": "our DFT code", "energy_above_hull_meV_per_atom": 28, "magnetic_order": "none"}, "run_times": {"this_property": ["Our DFT code, r²SCAN single point with Bader charges (12 atoms, 256 k-points): 11 s on 4 vCPUs (AMD EPYC)."]}}